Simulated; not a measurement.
{"formula": "Pd6PtAu2", "space_group": "C2/m", "property": "band gap", "method": {"name": "HSE06, without phonons or spin–orbit coupling", "program": "dft", "known_error": "In our tests HSE06 closed several narrow gaps, of up to 0.3 eV, and an optical one of 0.75 eV. A zero can also be false where the real crystal has a lower symmetry."}, "caution": "The crystal's structure or ground state is in some doubt; see the notes after the results.", "structure": {"cell": {"a": 8.869, "b": 3.957, "c": 8.415, "beta": 108.75}, "sites": [["Pd", "4i", 0.0032, 0, 0.6722], ["Pd", "4i", 0.3302, 0, 0.1076], ["Pd", "4i", 0.3391, 0, 0.7843], ["Pt", "2a", 0, 0, 0], ["Au", "4i", 0.3325, 0, 0.4416]], "relaxed_in": "r²SCAN", "starting_structure": "a calculated one from the Alexandria database"}, "values": {"band_gap_eV": 0.0}, "ground_state": {"method": "r²SCAN", "program": "dft", "energy_above_hull_meV_per_atom": 16, "band_gap_eV": 0.0, "band_gap_with_spin_orbit_eV": 0.0, "magnetic_order": "ferromagnetic", "kind_of_order_is_decided_in_this_method": false}, "notes_on_the_results": {"notes": ["Neither spin has a gap at the Fermi level in HSE06.", "The remaining notes are on the crystal's structure and ground state.", "The magnetic order is undecided, since the lowest states are too close to rank with confidence. DFT often gives a metal weak moments that the real one lacks, so this one's may not be real.", "The moments vanish in a run with spin–orbit coupling, so the magnetic order that is given may exist only without it."]}, "run_times": {"this_property": ["HSE06 single point with band energies (9 atoms, 147 k-points, bands at 17 k-points, spin-polarised): 88 s on 16 vCPUs (AMD EPYC).", "HSE06 single point (9 atoms, 147 k-points, spin-polarised): 79 s on 16 vCPUs (AMD EPYC).", "Together these used 45 vCPU-minutes."]}}